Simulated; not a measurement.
{"formula": "Rb2MgV3F12", "space_group": "C2/m", "property": "magnetic ground state among collinear orders", "method": {"name": "r²SCAN+U (U = 1 eV on V)", "program": "dft", "known_error": "On oxides and halides with a U in our tests, it told rightly whether a magnet has a net moment or is an antiferromagnet in 158 of 184, missed measured ordered moments by 0.3 μB on average, and gave an order to 10 of 11 that really have none. Its competing phases and elements may have used any of our builds. Put on one zero, their energies agreed within 0.13 meV per atom in nine of ten, but about one magnetic run in fifty ended in another state."}, "notes": ["The moments are spins alone, and a site's is that within a sphere whose radius is about 0.4 of its atom's shortest bond.", "A label such as V2 counts that element's sites, in the structure's order.", "The polarisation is averaged over about 0.1 eV.", "With a U, an order of the d orbitals can distort a crystal far more than it really does."], "caution": "Some of these results are doubtful; see the notes after them.", "structure": {"cell": {"a": 12.617, "b": 7.297, "c": 7.313, "beta": 124.45}, "sites": [["Rb", "4i", 0.3711, 0, 0.6368], ["Mg", "2a", 0, 0, 0], ["V", "2c", 0, 0, 0.5], ["V", "4e", 0.25, 0.25, 0], ["F", "4i", 0.064, 0, 0.3176], ["F", "4i", 0.3218, 0, 0.0793], ["F", "8j", 0.1244, 0.1933, 0.6738], ["F", "8j", 0.1255, 0.196, 0.0748]], "relaxed_in": "r²SCAN+U (U = 1 eV on V)", "starting_structure": "a calculated one from the Alexandria database"}, "values": {"magnetic_order": "ferromagnetic", "kind_of_order_is_decided_in_this_method": false, "net_moment_μB_per_formula_unit": 7.0, "magnetisation_T": 0.29, "site_moments_μB": {"V2": 1.89, "V1": 1.56}, "spin_polarisation_at_fermi_level_percent": 100, "whole_band_gap_of_the_insulating_spin_eV": 6.51, "list_of_orders": [{"order": "parallel spins", "energy_meV_per_magnetic_atom": 0}, {"order": "spins opposed in none of the V–V pairs at 3.68 Å and all at 6.29 Å", "energy_meV_per_magnetic_atom": 0.2}, {"order": "spins opposed in 1/3 of the V–V pairs at 3.68 Å and 1/3 at 6.29 Å", "energy_meV_per_magnetic_atom": 9.3}, {"order": "spins opposed in 1/3 of the V–V pairs at 3.68 Å and 1/6 at 6.29 Å", "energy_meV_per_magnetic_atom": 9.5}]}, "ground_state": {"method": "r²SCAN+U", "program": "dft", "energy_above_hull_meV_per_atom": 9}, "notes_on_the_results": {"notes": ["By their coarse meshes of k-points, the list's energies can be several meV off.", "The crystal's structure is within 0.1 Å of space group R-3m.", "The crystal's relaxation began in space group R-3m with 18 atoms in the primitive cell, and didn't keep that symmetry.", "The magnetic order is undecided, since an order that lay near or below parallel spins in rougher runs has no final run on this structure. The values are for the lowest that has one.", "This is the lowest state found from nine collinear starts. The list's distances and energies, per V, are from rougher runs with fewer k-points, on the structure to which parallel spins first relaxed. With the two compared states relaxed and with the full k-points, the best other state (spins opposed in 2/3 of the pairs at 3.68 Å and 2/3 at 6.29 Å) lies 4.7 meV per V higher. The list leaves out further states, from +16.8 up.", "Parallel spins gain 7.3 meV per V by a distortion that changes the crystal's symmetry, to which an opposed order led.", "Another order, which lay 0.2 meV per V above parallel spins in the rougher runs, has no final run on this state's structure. So their lead may be smaller.", "The electrons with a U may settle in several states, and this is the lowest that a search found in this cell. The orbitals with a U have less symmetry than the starting structure, and the atoms were free to follow. A run that starts from free atoms' orbitals, with high parallel spins, ends instead in a metal. That lies 2 meV per atom above the lowest state that a search of the orbitals finds, with both on a starting guess that a learned potential had relaxed and DFT hadn't.", "The ground state's Fermi level lies about 0.2 eV above a gap of about 0.5 eV, with 1 electron between them for every 18 atoms, and about 0.3 eV below a gap of about 1.2 eV, with 2 holes between them for every 18 atoms. It is a half-metal, with its gap in the minority spin.", "The crystal comes out as a metal with its U, which suits insulators: a U favours moments, and an order of charges or orbitals that would open a gap can be missed."]}}